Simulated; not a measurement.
{"formula": "CoSe2", "space_group": "Pa-3", "property": "formation and cohesive energy", "units": {"formation energy": "eV per atom", "cohesive energy": "eV per atom"}, "notes": ["The measured volume is a single paper's, mostly at room temperature, and other papers' can differ from it by 1 or 2%.", "These energies are for 0 K, without zero-point motion, and without spin–orbit coupling unless their method names it.", "The starting structure is a measured one from the Crystallography Open Database, with 12 atoms in the primitive cell.", "Each ground state has the lowest of a few collinear magnetic orders, which needn't be the real crystal's.", "A method without structure_from relaxed the crystal itself. Its time sums all of its runs on this crystal, with any search of magnetic orders. A method with structure_from starts from that ground state, whose runs its time leaves out, and so does one with relaxed_again_from, which then relaxes the crystal by its own method. Runs on elements and free atoms, which many crystals share, are mostly left out too. Machines differ, so like runs' times can differ severalfold. K-points are counted before symmetry."], "notes_on_several_methods": [{"methods": ["BLYP", "PBE", "revPBE", "RPBE", "BEEF-vdW", "optB86b-vdW", "PBE+D3", "rev-vdW-DF2", "revPBE+D3", "rVV10", "vdW-DF2", "vdW-DF3-opt2", "MS2", "OFR2", "revTPSS", "r²SCAN", "r²SCAN+D3", "r²SCAN+D4", "r²SCAN+rVV10"], "note": "The ground state's runs didn't search the filling of the open d or f shell, so a state of lower energy, perhaps with a gap, may have been missed."}], "calculated": {"the local density approximation": [{"method": "LDA", "program": "our DFT code", "notes": ["Its PAW files were made for PBE, and in tests two programs' LDA formation energies typically differed by 0.01 eV per atom, and by 0.02 in oxides."], "values": {"formation energy": -0.413}, "volume_above_measured_percent": -8.7, "magnetic_order": "none", "vCPU_hours": 0.68, "longest_run": "Our DFT code, LDA single point (24 atoms, 128 k-points, spin-polarised, light settings): 23 s on 16 vCPUs (AMD EPYC)"}], "GGAs": [{"method": "AM05", "program": "VASP 6.6.1", "values": {"formation energy": -0.344}, "volume_above_measured_percent": -6.6, "magnetic_order": "none"}, {"method": "BLYP", "program": "our DFT code", "values": {"formation energy": -0.157}, "volume_above_measured_percent": 8.8, "magnetic_order": "ferromagnetic", "vCPU_hours": 3.1, "longest_run": "Our DFT code, BLYP relaxation (24 atoms, 5×5×5 k-mesh, spin-polarised, 13 steps): 1.9 min on 16 vCPUs (AMD EPYC)"}, {"method": "PBE", "program": "our DFT code", "values": {"formation energy": -0.277}, "volume_above_measured_percent": -0.4, "magnetic_order": "ferromagnetic", "vCPU_hours": 2.9, "longest_run": "Our DFT code, PBE single point (24 atoms, 128 k-points, spin-polarised, light settings): 2.3 min on 16 vCPUs (AMD EPYC)"}, {"method": "PBEsol", "program": "our DFT code", "values": {"formation energy": -0.372}, "volume_above_measured_percent": -6.4, "magnetic_order": "none", "vCPU_hours": 2.2, "longest_run": "Our DFT code, PBEsol single point (12 atoms, 250 k-points, spin-polarised, light settings): 90 s on 16 vCPUs (AMD EPYC)"}, {"method": "revPBE", "program": "our DFT code", "values": {"formation energy": -0.181}, "volume_above_measured_percent": 1.9, "magnetic_order": "ferromagnetic", "vCPU_hours": 2.8, "longest_run": "Our DFT code, revPBE single point (12 atoms, 250 k-points, spin-polarised, light settings): 2.9 min on 16 vCPUs (Intel Xeon)"}, {"method": "RPBE", "program": "our DFT code", "values": {"formation energy": -0.151}, "volume_above_measured_percent": 2.9, "magnetic_order": "ferromagnetic", "vCPU_hours": 2.5, "longest_run": "Our DFT code, RPBE single point (12 atoms, 250 k-points, spin-polarised, light settings): 1.8 min on 16 vCPUs (AMD EPYC)"}], "GGAs with dispersion forces": [{"method": "BEEF-vdW", "program": "VASP 6.6.1", "values": {"formation energy": -0.212}, "volume_above_measured_percent": 3.3, "magnetic_order": "ferromagnetic"}, {"method": "optB86b-vdW", "program": "VASP 6.6.1", "values": {"formation energy": -0.322}, "volume_above_measured_percent": -2.9, "magnetic_order": "ferromagnetic, undecided"}, {"method": "PBE+D3", "program": "our DFT code", "values": {"formation energy": -0.359}, "volume_above_measured_percent": -4.4, "magnetic_order": "ferromagnetic, undecided", "vCPU_hours": 1.1, "longest_run": "Our DFT code, PBE+D3 single point (24 atoms, 64 k-points, spin-polarised, light settings): 48 s on 4 vCPUs (Intel Xeon)"}, {"method": "rev-vdW-DF2", "program": "VASP 6.6.1", "values": {"formation energy": -0.327}, "volume_above_measured_percent": -2.8, "magnetic_order": "ferromagnetic, undecided"}, {"method": "revPBE+D3", "program": "our DFT code", "values": {"formation energy": -0.393}, "volume_above_measured_percent": -6.0, "magnetic_order": "ferromagnetic", "vCPU_hours": 3.1, "longest_run": "Our DFT code, revPBE+D3 single point (12 atoms, 250 k-points, spin-polarised, light settings): 5.1 min on 16 vCPUs (Intel Xeon)"}, {"method": "rVV10", "program": "VASP 6.6.1", "values": {"formation energy": -0.234}, "volume_above_measured_percent": 4.7, "magnetic_order": "ferromagnetic"}, {"method": "vdW-DF-cx", "program": "VASP 6.6.1", "values": {"formation energy": -0.349}, "volume_above_measured_percent": -4.7, "magnetic_order": "none"}, {"method": "vdW-DF2", "program": "VASP 6.6.1", "values": {"formation energy": -0.194}, "volume_above_measured_percent": 15.1, "magnetic_order": "ferromagnetic"}, {"method": "vdW-DF3-opt2", "program": "VASP 6.6.1", "values": {"formation energy": -0.338}, "volume_above_measured_percent": -3.5, "magnetic_order": "ferromagnetic, undecided"}], "meta-GGAs": [{"method": "LAK", "program": "VASP 6.6.1", "values": {"formation energy": -0.253}, "volume_above_measured_percent": 22.2, "magnetic_order": "antiferromagnetic, undecided"}, {"method": "MS2", "program": "VASP 6.6.1", "notes": ["In our tests on magnetic metals, MS2's runs in VASP on one structure settled in states up to 0.17 eV per atom apart."], "values": {"formation energy": -0.388}, "volume_above_measured_percent": -0.6, "magnetic_order": "ferromagnetic", "notes_on_the_results": {"notes": ["Its formation energy is from ferromagnetic fcc Co (space group Fm-3m, not its usual form) and trigonal Se (space group P3_121)."]}}, {"method": "OFR2", "program": "VASP 6.6.1", "notes": ["In our tests this functional took one or more elements, which it isn't run on, to energies that seem too low by over 0.1 eV per atom. A compound could do the same."], "values": {"formation energy": -0.372}, "volume_above_measured_percent": -2.8, "magnetic_order": "ferromagnetic"}, {"method": "revTPSS", "program": "VASP 6.6.1", "notes": ["In our tests this functional took one or more elements, which it isn't run on, to energies that seem too low by over 0.1 eV per atom. A compound could do the same."], "values": {"formation energy": -0.304}, "volume_above_measured_percent": -3.6, "magnetic_order": "ferromagnetic"}, {"method": "r²SCAN", "program": "our DFT code", "values": {"formation energy": -0.325, "cohesive energy": 3.59}, "volume_above_measured_percent": 1.4, "magnetic_order": "ferromagnetic", "vCPU_hours": 3.8, "longest_run": "Our DFT code, r²SCAN relaxation (24 atoms, 216 k-points, spin-polarised, 6 steps): 1.9 min on 16 vCPUs (AMD EPYC)", "notes_on_the_results": {"notes": ["Its formation energy is from ferromagnetic fcc Co (space group Fm-3m, lower in r²SCAN than its usual form) and trigonal Se (space group P3_121)."]}}, {"method": "r²SCAN", "program": "VASP 6.6.1", "values": {"formation energy": -0.326, "cohesive energy": 3.58}, "volume_above_measured_percent": 1.2, "magnetic_order": "ferromagnetic", "notes_on_the_results": {"notes": ["Its formation energy is from ferromagnetic fcc Co (space group Fm-3m, lower in r²SCAN than its usual form) and trigonal Se (space group P3_121)."]}}, {"method": "r²SCAN+D3", "program": "our DFT code", "values": {"formation energy": -0.363}, "volume_above_measured_percent": -0.9, "magnetic_order": "ferromagnetic", "vCPU_hours": 3.6, "longest_run": "Our DFT code, r²SCAN+D3 relaxation (24 atoms, 216 k-points, spin-polarised, 5 steps): 1.8 min on 16 vCPUs (Intel Xeon)"}, {"method": "r²SCAN+D4", "program": "our DFT code", "values": {"formation energy": -0.357}, "volume_above_measured_percent": -0.2, "magnetic_order": "ferromagnetic", "vCPU_hours": 4.6, "longest_run": "Our DFT code, r²SCAN+D4 relaxation (24 atoms, 100 k-points, spin-polarised, 7 steps): 2.7 min on 16 vCPUs (Intel Xeon)"}, {"method": "r²SCAN+rVV10", "program": "our DFT code", "values": {"formation energy": -0.358, "cohesive energy": 3.82}, "volume_above_measured_percent": -0.3, "magnetic_order": "ferromagnetic", "vCPU_hours": 3.6, "longest_run": "Our DFT code, r²SCAN+rVV10 single point (24 atoms, 216 k-points, spin-polarised): 2.6 min on 16 vCPUs (Intel Xeon)", "notes_on_the_results": {"notes": ["Its formation energy is from ferromagnetic fcc Co (space group Fm-3m, lower in r²SCAN+rVV10 than its usual form) and trigonal Se (space group P3_121)."]}}], "hybrid functionals": [{"method": "B3LYP", "program": "our DFT code", "values": {"formation energy": -0.316}, "volume_above_measured_percent": 17.0, "magnetic_order": "ferromagnetic", "vCPU_hours": 27, "longest_run": "Our DFT code, B3LYP relaxation (12 atoms, 54 k-points, spin-polarised, 6 steps): 18 min on 16 vCPUs (Intel Xeon)"}, {"method": "HSE06", "program": "our DFT code", "values": {"formation energy": -0.392}, "volume_above_measured_percent": 5.8, "magnetic_order": "ferromagnetic, undecided", "vCPU_hours": 19, "longest_run": "Our DFT code, HSE06 relaxation (12 atoms, 54 k-points, spin-polarised, 4 steps): 12 min on 16 vCPUs (AMD EPYC)"}, {"method": "HSE06+D3", "program": "our DFT code", "caution": "Some of these results are doubtful; see the notes after them.", "values": {"formation energy": -0.498}, "volume_above_measured_percent": 3.1, "magnetic_order": "ferromagnetic, undecided", "vCPU_hours": 19, "longest_run": "Our DFT code, HSE06+D3 relaxation (12 atoms, 54 k-points, spin-polarised, 9 steps): 19 min on 16 vCPUs (AMD EPYC)", "notes_on_the_results": {"notes": ["D3's coefficients change steeply with this crystal's size, which may have given it a false cell, energy, modulus or magnetic order."]}}, {"method": "HSEsol", "program": "our DFT code", "values": {"formation energy": -0.436}, "volume_above_measured_percent": -1.2, "magnetic_order": "ferromagnetic, undecided", "vCPU_hours": 19, "longest_run": "Our DFT code, HSEsol relaxation (12 atoms, 54 k-points, spin-polarised, 7 steps): 34 min on 16 vCPUs (Intel Xeon)"}, {"method": "PBE0", "program": "our DFT code", "values": {"formation energy": -0.399}, "volume_above_measured_percent": 6.3, "magnetic_order": "ferromagnetic", "vCPU_hours": 34, "longest_run": "Our DFT code, PBE0 single point (12 atoms, 54 k-points, spin-polarised): 18 min on 16 vCPUs (Intel Xeon)"}, {"method": "r²SCANh", "program": "our DFT code", "values": {"formation energy": -0.358}, "volume_above_measured_percent": 3.0, "magnetic_order": "ferromagnetic, undecided", "vCPU_hours": 12, "longest_run": "Our DFT code, r²SCANh relaxation (12 atoms, 54 k-points, spin-polarised, 4 steps): 9.6 min on 16 vCPUs (Intel Xeon)"}]}, "without_a_value": [{"methods": ["r²SCAN0 in our DFT code"], "why": "It gave no result. The electrons lost their state as the crystal relaxed in r²SCAN0."}, {"methods": ["PBE+U in our DFT code"], "why": "It ran, and gave no value of this that we count."}, {"methods": ["SCAN in VASP"], "why": "Our set-up doesn't run it."}], "notes_on_the_results": {"notes_on_several_methods": [{"methods": ["B3LYP", "HSE06", "HSE06+D3", "PBE0"], "note": "Its relaxed structure has space group Pbca."}]}}